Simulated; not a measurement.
{"formula": "Mg3Bi2", "space_group": "P-3m1", "property": "vacancy", "of": {"defect": "Bi vacancy", "charge": 0}, "method": {"name": "r²SCAN+rVV10 supercell, relaxed in a fixed cell", "program": "dft", "known_error": "In 25 pure metals the vacancy's energy was 0.3 eV from the measured one on average and up to 1.1 eV off, and five vacancies other than O's in compounds with a gap were 0.2 to 1.1 eV too low; no alloy or metallic compound was checked, and of magnetic compounds only two oxides, whose O vacancies were 0.3 and 0.9 eV too high."}, "notes": ["It is in a supercell of 60 atoms that repeats every 11.9 Å.", "In the compound the chemical potential of Bi is at most its element's, and wherever it is lower, the vacancy costs less by as much.", "This functional tends to spread electrons that may really be localised, with a distortion and a deep level, and no starting structure was made to localise a single one.", "Only the neutral defect was calculated, though in a crystal with a gap a charged one may cost less.", "The values leave out spin–orbit coupling.", "The remaining notes are on the crystal's structure and ground state.", "Without spin–orbit coupling, the gap in r²SCAN+rVV10 of a compound of Pb, Bi or Po can be far wider than the real one, as it is in PbTe and Bi₂Te₃.", "With spin–orbit coupling a gap in r²SCAN+rVV10 is usually too narrow, so it needn't be nearer the real one than the gap without."], "caution": "Some of these results are doubtful; see the notes after them.", "structure": {"cell": {"a": 4.647, "c": 7.373}, "sites": [["Mg", "1a", 0, 0, 0], ["Mg", "2d", "1/3", "2/3", 0.3711], ["Bi", "2d", "1/3", "2/3", 0.7773]], "relaxed_in": "r²SCAN+rVV10", "starting_structure": "a calculated one from the Materials Project"}, "values": {"formation_energy_with_its_atom_put_in_its_element_eV": 2.25, "the_same_with_no_atom_moved_eV": 2.63, "element_as": "rhombohedral Bi (space group R-3m)", "change_of_net_moment_muB": null}, "ground_state": {"method": "r²SCAN+rVV10", "program": "dft", "energy_above_hull_meV_per_atom": 0, "magnetic_order": "none"}, "notes_on_the_results": {"notes": ["The energy with no atom moved is rough, since it adds the gain by relaxing as found on the relaxation's coarser k-points.", "Relaxing moves the nearest atoms: 7 Mg by between 0.42 Å inwards and 0.29 Å outwards.", "It has no moment in this cell, where both spins share an odd number of electrons equally, though a lone vacancy would have at least one unpaired. The crystal's gap in r²SCAN+rVV10 is 0.26 eV, and the vacancy leaves 1.0 electrons in the conduction band or near it. Electrons or holes crowd the band of so small a cell, and an estimate of that, 0.25 eV, has been taken off the energy. Even so, the vacancy's energy can lie 0.5 eV from a lone one's.", "The final run's finer k-points raised the vacancy's energy by 0.16 eV, which is included. A learned potential (PET-OMat) gave DFT its first guess, and found no other low minimum by pushing the atoms around this vacancy. From the undistorted crystal, DFT reached the same energy.", "The remaining notes are on the crystal's structure and ground state.", "Spin–orbit coupling takes the ground state's density of states at the Fermi level from 0.00 to 0.03 per eV per atom."]}, "run_times": {"this_property": ["The learned potential PET-OMat, relaxations of a supercell with a vacancy (59 atoms, 1 defect position): 48 s on 16 vCPUs (AMD EPYC).", "r²SCAN+rVV10 relaxation in a fixed cell, 3 runs (9 k-points): from 23 s to 28 s (both of those: 59 atoms, 7 steps) on 16 vCPUs (AMD EPYC), summing to 75 s.", "r²SCAN+rVV10 single point, 6 runs (59 atoms): from 12 s (9 k-points) to 85 s (9 k-points, spin-polarised) on 16 vCPUs, summing to 4.5 min.", "r²SCAN+rVV10 single point, 2 runs (5 atoms): 6 s (108 k-points) and 11 s (384 k-points) on 4 vCPUs (Intel Xeon).", "Together these used 1.8 vCPU-hours.", "Its runs, timed or not, include those on the perfect crystal, but not any shared ones behind its element's energy."]}}